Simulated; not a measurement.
{"formula": "Sc2VIr5B2", "space_group": "P4/mbm", "property": "optical response and colour of a metal", "method": {"name": "r²SCAN", "program": "dft", "known_error": "In our tests on 21 metals, its reflectance near 633 nm missed the measured one by 4 percentage points in the median, but by 19 to 28 in copper, TiN and AuAl₂, and in an earlier test by 38 in VN."}, "notes": ["The spectrum is that of independent particles, without local fields or spin–orbit coupling. The free electrons' damping isn't calculated, but taken as 0.1 eV. The transitions between bands are smeared by 0.1 eV, and their lifetimes, which would smooth peaks and dips, are left out.", "A reflectance is a flat surface's at normal incidence, and the colour is that of its mirror reflection in daylight. They and ε are means over polarisations. The film is free-standing and has that mean ε, and the sunlight is AM1.5G. The sphere is far smaller than the wavelength, and a value for a range is a mean over photon energy. The dip is the lowest clear local minimum from 390 to 750 nm, and its place is only rough.", "The lowest plasmon is taken as the first energy at which ε₁ rises through zero with an ε₂ under 2, or under 5 if that zero is sharp. The strongest peak of energy loss can lie far higher. Over 8 eV ε₁ often grazes zero, so the plasmon can be many eV wide, and another zero could have counted. Its energy hasn't been tested against measurement.", "The remaining notes are on the crystal's structure and ground state.", "r²SCAN can give a metal moments that are too large, or that the real one lacks, and can choose the wrong order."], "caution": "Some of these results are doubtful; see the notes after them.", "values": {"unscreened_plasma_energy_of_free_electrons_eV": 2.38, "least_unscreened_plasma_energy_over_polarisations_eV": 0.66, "polarisation_of_plasmon_and_onset": "along c", "lowest_plasmon_eV": 22.1, "interband_onset_eV": null, "reflectance_percent": {"450 nm": 51, "550 nm": 54, "633 nm": 54, "650 nm": 53}, "permittivity_at_633_nm": {"ε1": 15, "ε2": 26}, "dip_in_reflectance": {"wavelength_nm": 430, "reflectance_percent": 50}, "interband_ε2": {"0.5 eV": 19, "0.75 eV": 20, "1 eV": 18, "1.25 eV": 20, "1.5 eV": 23, "2 eV": 26, "3 eV": 21, "5 eV": 13}, "colour_CIELAB": {"L*": 78, "a*": -1, "b*": 2, "C*": 2}, "sunlight_absorbed_by_an_opaque_piece_percent": 47, "daylight_through_a_10_nm_film_percent": 16, "width_of_hyperbolic_range_eV": 0.2, "absorption_of_a_small_sphere_in_water_um2_per_um3": {"400 to 700 nm": 8.7, "700 to 1350 nm": 2.7}, "mean_interband_ε2_from_800_to_2500_nm": 20}, "structure": {"cell": {"a": 9.37, "c": 3.065}, "sites": [["Sc", "4g", 0.1765, 0.6765, 0], ["V", "2a", 0, 0, 0], ["Ir", "2c", 0, 0.5, 0.5], ["Ir", "8j", 0.0706, 0.2184, 0.5], ["B", "4g", 0.3775, 0.8775, 0]], "relaxed_in": "r²SCAN", "starting_structure": "a measured one from the Crystallography Open Database"}, "ground_state": {"method": "r²SCAN", "program": "dft", "energy_above_hull_meV_per_atom": 19, "magnetic_order": "antiferromagnetic"}, "notes_on_the_results": {"notes": ["The free electrons' plasma energy is 2.38 eV (0.7 across c and 4.0 along c). The plasmon is given for light polarised along c, where the crystal conducts best. That polarisation's ε₁ first rises through zero at 0.74 eV, but with an ε₂ of 24 that is too damped to count as a plasmon. The lowest zero that is sharp, or has little loss, is the plasmon at 22.10 eV.", "Up to 8 eV, the mean ε₂ of the transitions between bands has a local peak of 28 at 1.8 eV. For light polarised along c, the ε₂ of the transitions between bands is already over 1 at 0.3 eV, the lowest energy that is looked at, so no onset is given. A clear window, in which it stays under 1 just above the plasmon, is looked for only where the plasmon lies under 5 eV.", "The absorption of a small sphere of it in water has no strong, clear peak between 0.5 and 5 eV, but rises to 42 μm² per μm³ by 5 eV. The sphere's plasmon needs ε₁ near −3.5 and a small ε₂.", "From 0.3 eV, the lowest energy that is looked at, to 0.50 eV the crystal is hyperbolic: ε₁ is negative for one polarisation and positive for another, and in both larger in size than ε₂. The loss matters least at 0.31 eV, where ε is 34 + 26i across c and −115 + 87i along c. Its upper end is set by the negative ε₁, and just beyond it ε is −32 + 32i along c.", "These are the figures of the magnetic order that is given, and can change much with that order. The plasma energy and colour can be far off if the moments are false. Its free electrons move almost only along one direction. Such a metal often opens a gap by a Peierls distortion, which needs a larger cell or less symmetry than the relaxation allows."]}, "run_times": {"this_property": ["r²SCAN single point with independent-particle optics (20 atoms, 400 k-points, 164 empty bands, spin-polarised): 2.7 h on 16 vCPUs (AMD EPYC)."]}}